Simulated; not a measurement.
{"material": "AgSbO₃/K₀.₅Ag₀.₅TaO₃ on AgSbO₃(001)", "family": "junctions of perovskite oxides", "design": {"substrate": "AgSbO3", "face": "001", "first": "AgSbO3", "second": "K0.5Ag0.5TaO3"}, "junction": "AgSbO₃/K₀.₅Ag₀.₅TaO₃ on AgSbO₃(001)", "structure": "perovskite", "substrate": "AgSbO₃", "face": "(001)", "method": {"program": "dft", "version": "0.2.0 for most permittivities and relaxations of superlattices", "settings": "PAW at 520 eV. Each layer is relaxed in r²SCAN as a strained bulk crystal. Its band edges are those of a dielectric-dependent hybrid, which is PBE0 with its share of exact exchange set once to the inverse of the layer's electronic permittivity in r²SCAN. r²SCAN adds the shifts from a finer k-mesh and from spin–orbit coupling. The potentials at the atoms of an r²SCAN superlattice line up the two layers, whose middles are held while the interfaces relax, and the barriers are the mean of its two interfaces'."}, "check_against_measurements": {"summary": "The barrier for holes was compared with five measured junctions (Schafranek et al., 2011; Treske et al., 2015; Baniecki et al., 2017; Kim et al., 2019; Hoffmann et al., 2026), which are too few for a verdict. Two of the five are photoemission values that their authors think 0.3 and 0.4 eV too small, and two more junctions were left out since laboratories disagree. Its mean error was 0.58 eV in a value, more than the measured values' mean size of 0.34 eV, and 0.43 eV in a change between two junctions, which beats predicting no change (0.73 eV) only through one of the five. Two barriers calculated as 1.1 eV were measured as 0.16 and 0.30 eV, and one calculated as −0.54 eV as 0.15 eV. HSE06, which hadn't been chosen beforehand, did better on the same five, with 0.37 eV in a value and 0.16 eV in a change. The barrier for electrons did worse than predicting no change, with a mean error of 1.2 eV on six junctions, whose values were derived from valence offsets and gaps, or from tunnelling fits that their authors call underestimates (Kim et al., 2017 and 2019; Cho et al., 2021). Alloys and the gaps are unchecked.", "properties": {"barrier for holes": {"bar": "missed, with too few cases, an error in a change of 0.43 eV, against a bar of 0.35 and 0.73 for predicting no change, and an error in a value of 0.58 eV, against a bar of 0.17", "least_change_taken_as_resolved": "0.75 eV"}}, "failed": {"barrier for electrons": "an error in a change of 0.83 eV, against a bar of 0.13 and 0.27 for predicting no change"}}, "warnings": "An alloy is one small ordered cell, the interfaces are undoped, and the atoms don't vibrate. Whether a layer could be grown, or would relax its strain, separate or take another structure, is untested. Each bulk layer keeps a centre of inversion, so a ferroelectric is calculated unpolarised. The superlattice's free planes can polarise. In five junctions with a titanate, barring their moves in the plane changed the r²SCAN line-up by up to 0.05 eV. Relaxed in the DFT code's r²SCAN, eleven alloys' lattice constants lay from 0.1% below to 0.8% above the interpolated ones, so an alloy's strains can be out by that much. Two B cations in equal amounts are in rock-salt order, whose gap may be far from a random alloy's. The layers share an AO plane at one interface and a BO₂ plane at the other, and the barriers are the mean of the two. Those planes leave no charge even where the cations' valences differ, so any electron gas is left out.", "definitions": "The barrier for electrons is the second layer's conduction edge less the first's, and that for holes is the first's valence edge less the second's. Of the four methods, the last is the result, and the only one that the check against measurements speaks of. The substrate only sets the lattice in the plane. Strain is positive under tension, against a lattice that in an alloy is interpolated linearly between calculated ones.", "barriers_from_the_first_layer_into_the_second_eV": {"r²SCAN": {"electrons": 1.901, "holes": 0.316}, "HSE06": {"electrons": 2.239, "holes": 0.187}, "dielectric-dependent hybrid": {"electrons": 2.243, "holes": 0.347}, "that hybrid with spin–orbit coupling": {"electrons": 2.112, "holes": 0.373}}, "calculated_alignment": "straddling (type I)", "layers": [{"material": "AgSbO₃", "is_an_ordered_model_of_an_alloy": false, "strains_along_the_cell_vectors_in_the_plane_percent": [0.0, 0.0], "principal_strains_in_the_plane_percent": [-0.0, -0.0], "strain_along_the_growth_percent": 0.02, "mean_bonds_A": {"Sb–O": 1.999}, "mean_B_O_B_angles_degrees": {"in the plane": 155.1, "across the plane": 155.3}, "electronic_permittivity_r2scan": 6.02, "share_of_exact_exchange": 0.166, "orbitals_of_the_edges_r2scan": {"valence": {"O 2s": 0.007, "O 2p": 0.34, "Sb 5p": 0.006, "Ag 4d": 0.645}, "conduction": {"O 2s": 0.175, "O 2p": 0.364, "Sb 5s": 0.211, "Ag 5s": 0.16, "Ag 4d": 0.089}}, "gap_eV": {"r²SCAN": 0.19, "HSE06": 1.049, "dielectric-dependent hybrid": 1.058, "that hybrid with spin–orbit coupling": 1.001}, "structure_before_relaxing_A": {"symbols": ["O", "O", "O", "O", "O", "O", "O", "O", "O", "O", "O", "O", "Sb", "Sb", "Sb", "Sb", "Ag", "Ag", "Ag", "Ag"], "cell": [[5.521, 0.0, 0.0], [0.0, 5.521, 0.0], [0.0, 0.0, 7.808]], "positions": [[1.242225, 1.518275, -0.195197], [4.002725, 1.242225, 0.195197], [1.518275, 4.278775, -0.195197], [4.278775, 4.002725, 0.195197], [0.276054, 0.0, 1.952], [2.484446, 2.7605, 1.952], [1.518275, 1.242225, 4.099197], [4.278775, 1.518275, 3.708803], [1.242225, 4.002725, 4.099197], [4.002725, 4.278775, 3.708803], [-0.276054, 0.0, 5.856], [3.036554, 2.7605, 5.856], [0.0, 0.0, 0.0], [2.7605, 2.7605, 0.0], [0.0, 0.0, 3.904], [2.7605, 2.7605, 3.904], [2.7605, 0.0, 1.952], [0.0, 2.7605, 1.952], [2.7605, 0.0, 5.856], [0.0, 2.7605, 5.856]]}, "structure_after_relaxing_A": {"symbols": ["O", "O", "O", "O", "O", "O", "O", "O", "O", "O", "O", "O", "Sb", "Sb", "Sb", "Sb", "Ag", "Ag", "Ag", "Ag"], "cell": [[5.521, 0.0, 0.0], [0.0, 5.521, 0.0], [0.0, 0.035049, 7.809825]], "positions": [[1.162077, 1.632699, 7.508293], [3.922577, 1.162849, 0.301533], [1.598423, 4.393199, 7.508293], [4.358923, 3.923349, 0.301533], [0.427172, 0.008762, 1.952456], [2.333328, 2.769262, 1.952456], [1.598423, 1.180374, 4.206445], [4.358923, 1.615175, 3.60338], [1.162077, 3.940874, 4.206445], [3.922577, 4.375675, 3.60338], [5.093828, 0.026286, 5.857369], [3.187672, 2.786786, 5.857369], [0.0, -0.0, -0.0], [2.7605, 2.7605, -0.0], [0.0, 0.017524, 3.904913], [2.7605, 2.778024, 3.904913], [2.757828, 0.008762, 1.952456], [0.002672, 2.769262, 1.952456], [2.763172, 0.026286, 5.857369], [-0.002672, 2.786786, 5.857369]]}}, {"material": "K₀.₅Ag₀.₅TaO₃", "is_an_ordered_model_of_an_alloy": true, "strains_along_the_cell_vectors_in_the_plane_percent": [-1.38, -1.38], "principal_strains_in_the_plane_percent": [-1.38, -1.38], "strain_along_the_growth_percent": 0.9, "mean_bonds_A": {"Ta–O": 1.978}, "mean_B_O_B_angles_degrees": {"in the plane": 167.3, "across the plane": 170.2}, "electronic_permittivity_r2scan": 5.35, "share_of_exact_exchange": 0.187, "orbitals_of_the_edges_r2scan": {"valence": {"O 2p": 0.478, "Ag 4d": 0.521}, "conduction": {"O 2p": 0.01, "Ta 5d": 0.967, "Ag 4d": 0.023}}, "gap_eV": {"r²SCAN": 2.407, "HSE06": 3.475, "dielectric-dependent hybrid": 3.648, "that hybrid with spin–orbit coupling": 3.486}, "structure_before_relaxing_A": {"symbols": ["O", "O", "O", "O", "O", "O", "O", "O", "O", "O", "O", "O", "Ta", "Ta", "Ta", "Ta", "K", "Ag", "K", "Ag"], "cell": [[5.521, 0.0, 0.0], [0.0, 5.521, 0.0], [0.0, 0.0, 7.983066]], "positions": [[1.242225, 1.518275, -0.199571], [4.002725, 1.242225, 0.199571], [1.518275, 4.278775, -0.199571], [4.278775, 4.002725, 0.199571], [0.276058, 0.0, 1.995767], [2.484442, 2.7605, 1.995767], [1.242225, 1.518275, 4.191104], [4.002725, 1.242225, 3.791962], [1.518275, 4.278775, 4.191104], [4.278775, 4.002725, 3.791962], [-0.276058, 0.0, 5.9873], [3.036558, 2.7605, 5.9873], [0.0, 0.0, 0.0], [2.7605, 2.7605, 0.0], [0.0, 0.0, 3.991533], [2.7605, 2.7605, 3.991533], [2.7605, 0.0, 1.995767], [0.0, 2.7605, 1.995767], [2.7605, 0.0, 5.9873], [0.0, 2.7605, 5.9873]]}, "structure_after_relaxing_A": {"symbols": ["O", "O", "O", "O", "O", "O", "O", "O", "O", "O", "O", "O", "Ta", "Ta", "Ta", "Ta", "K", "Ag", "K", "Ag"], "cell": [[5.521, 0.0, 0.0], [0.0, 5.521, 0.0], [0.0, 0.0, 7.988348]], "positions": [[1.255372, 1.505126, 7.807798], [4.012384, 1.251887, 1.4e-05], [1.508616, 4.269113, 7.988333], [4.265628, 4.015874, 0.180549], [0.090303, 0.146218, 1.997087], [2.614279, 2.670106, 1.997087], [1.255372, 1.505126, 4.174723], [4.012384, 1.251887, 3.994159], [1.508616, 4.269113, 3.994188], [4.265628, 4.015874, 3.813624], [5.430697, -0.146218, 5.991261], [2.906721, 2.850894, 5.991261], [-0.0, 0.0, -0.0], [2.7605, 2.7605, -0.0], [-0.0, 0.0, 3.994174], [2.7605, 2.7605, 3.994174], [2.782847, -0.022373, 1.997087], [0.015881, 2.744783, 1.997087], [2.738153, 0.022373, 5.991261], [-0.015881, 2.776217, 5.991261]]}}], "superlattice": {"thicknesses_A": {"AgSbO₃": 21.5, "K₀.₅Ag₀.₅TaO₃": 26.0}, "atoms_held": [1, 3, 6, 8, 11, 14, 17, 20, 23, 26, 29, 31, 34, 36, 39, 42, 45, 48, 51, 53, 56, 59, 63, 66, 70, 73, 76, 79, 82, 85, 89, 92, 95, 98, 102, 105, 108, 111, 115, 118], "structure_before_relaxing_A": {"symbols": ["O", "O", "O", "O", "O", "O", "O", "O", "O", "O", "O", "O", "O", "O", "O", "O", "O", "O", "O", "O", "O", "O", "O", "O", "O", "O", "O", "O", "O", "O", "O", "O", "O", "Sb", "Sb", "Sb", "Sb", "Sb", "Sb", "Sb", "Sb", "Sb", "Sb", "Sb", "Ag", "Ag", "Ag", "Ag", "Ag", "Ag", "Ag", "Ag", "Ag", "Ag", "Ag", "O", "O", "O", "O", "O", "O", "O", "O", "O", "O", "O", "O", "O", "O", "O", "O", "O", "O", "O", "O", "O", "O", "O", "O", "O", "O", "O", "O", "O", "O", "O", "O", "O", "O", "O", "O", "O", "O", "O", "Ta", "Ta", "Ta", "Ta", "Ta", "Ta", "Ta", "Ta", "Ta", "Ta", "Ta", "Ta", "Ta", "K", "K", "K", "Ag", "Ag", "Ag", "K", "K", "K", "K", "Ag", "Ag", "Ag"], "cell": [[5.521, 0.0, 0.0], [0.0, 5.521, 0.0], [0.0, 0.096385, 47.43915]], "positions": [[1.162077, 1.694035, 47.137618], [1.162077, 1.632699, 7.508293], [1.162077, 1.667748, 15.318118], [3.922577, 1.197898, 8.111358], [3.922577, 1.232947, 15.921183], [1.598423, 4.454535, 47.137618], [1.598423, 4.393199, 7.508293], [1.598423, 4.428248, 15.318118], [4.358923, 3.958398, 8.111358], [4.358923, 3.993447, 15.921183], [0.427172, 0.008762, 1.952456], [0.427172, 0.043811, 9.762281], [0.427172, 0.07886, 17.572106], [2.333328, 2.769262, 1.952456], [2.333328, 2.804311, 9.762281], [2.333328, 2.83936, 17.572106], [1.598423, 1.180374, 4.206445], [1.598423, 1.215423, 12.01627], [1.598423, 1.250472, 19.826095], [4.358923, 1.615175, 3.60338], [4.358923, 1.650224, 11.413205], [4.358923, 1.685273, 19.22303], [1.162077, 3.940874, 4.206445], [1.162077, 3.975923, 12.01627], [1.162077, 4.010972, 19.826095], [3.922577, 4.375675, 3.60338], [3.922577, 4.410724, 11.413205], [3.922577, 4.445773, 19.22303], [5.093828, 0.026286, 5.857369], [5.093828, 0.061335, 13.667194], [3.187672, 2.786786, 5.857369], [3.187672, 2.821835, 13.667194], [3.187672, 2.856884, 21.477019], [0.0, 0.0, -0.0], [0.0, 0.035049, 7.809825], [0.0, 0.070098, 15.61965], [2.7605, 2.795549, 7.809825], [2.7605, 2.830598, 15.61965], [0.0, 0.017524, 3.904913], [0.0, 0.052573, 11.714738], [0.0, 0.087622, 19.524563], [2.7605, 2.778024, 3.904913], [2.7605, 2.813073, 11.714738], [2.7605, 2.848122, 19.524563], [2.757828, 0.008762, 1.952456], [2.757828, 0.043811, 9.762281], [2.757828, 0.07886, 17.572106], [0.002672, 2.769262, 1.952456], [0.002672, 2.804311, 9.762281], [0.002672, 2.83936, 17.572106], [2.763172, 0.026286, 5.857369], [2.763172, 0.061335, 13.667194], [5.518328, 2.786786, 5.857369], [5.518328, 2.821835, 13.667194], [5.518328, 2.856884, 21.477019], [1.255372, 1.601511, 23.293556], [1.255372, 1.601511, 31.281904], [1.255372, 1.601511, 39.270252], [4.012384, 1.348272, 23.47412], [4.012384, 1.348272, 31.462468], [4.012384, 1.348272, 39.450816], [4.012384, 1.251887, 1.4e-05], [1.508616, 4.365498, 23.474091], [1.508616, 4.365498, 31.462439], [1.508616, 4.365498, 39.450787], [4.265628, 4.112259, 23.654655], [4.265628, 4.112259, 31.643003], [4.265628, 4.112259, 39.631351], [4.265628, 4.015874, 0.180549], [0.090303, 0.242603, 25.471193], [0.090303, 0.242603, 33.459541], [0.090303, 0.242603, 41.447889], [2.614279, 2.766491, 25.471193], [2.614279, 2.766491, 33.459541], [2.614279, 2.766491, 41.447889], [1.255372, 1.601511, 27.648829], [1.255372, 1.601511, 35.637177], [1.255372, 1.601511, 43.625525], [4.012384, 1.348272, 27.468265], [4.012384, 1.348272, 35.456613], [4.012384, 1.348272, 43.444961], [1.508616, 4.365498, 27.468294], [1.508616, 4.365498, 35.456642], [1.508616, 4.365498, 43.44499], [4.265628, 4.112259, 27.28773], [4.265628, 4.112259, 35.276078], [4.265628, 4.112259, 43.264426], [5.430697, 5.471167, 21.477019], [5.430697, 5.471167, 29.465367], [5.430697, 5.471167, 37.453715], [5.430697, 5.471167, 45.442063], [2.906721, 2.947279, 29.465367], [2.906721, 2.947279, 37.453715], [2.906721, 2.947279, 45.442063], [0.0, 0.096385, 23.474106], [0.0, 0.096385, 31.462454], [0.0, 0.096385, 39.450802], [2.7605, 2.856885, 23.474106], [2.7605, 2.856885, 31.462454], [2.7605, 2.856885, 39.450802], [2.7605, 2.7605, 0.0], [0.0, 0.096385, 27.46828], [0.0, 0.096385, 35.456628], [0.0, 0.096385, 43.444976], [2.7605, 2.856885, 27.46828], [2.7605, 2.856885, 35.456628], [2.7605, 2.856885, 43.444976], [2.782847, 0.074012, 25.471193], [2.782847, 0.074012, 33.459541], [2.782847, 5.595012, 41.447889], [0.015881, 2.841168, 25.471193], [0.015881, 2.841168, 33.459541], [0.015881, 2.841168, 41.447889], [2.738153, 0.118758, 21.477019], [2.738153, 0.118758, 29.465367], [2.738153, 0.118758, 37.453715], [2.738153, 0.118758, 45.442063], [5.505119, 2.872602, 29.465367], [5.505119, 2.872602, 37.453715], [5.505119, 2.872602, 45.442063]]}, "structure_after_relaxing_A": {"symbols": ["O", "O", "O", "O", "O", "O", "O", "O", "O", "O", "O", "O", "O", "O", "O", "O", "O", "O", "O", "O", "O", "O", "O", "O", "O", "O", "O", "O", "O", "O", "O", "O", "O", "Sb", "Sb", "Sb", "Sb", "Sb", "Sb", "Sb", "Sb", "Sb", "Sb", "Sb", "Ag", "Ag", "Ag", "Ag", "Ag", "Ag", "Ag", "Ag", "Ag", "Ag", "Ag", "O", "O", "O", "O", "O", "O", "O", "O", "O", "O", "O", "O", "O", "O", "O", "O", "O", "O", "O", "O", "O", "O", "O", "O", "O", "O", "O", "O", "O", "O", "O", "O", "O", "O", "O", "O", "O", "O", "O", "Ta", "Ta", "Ta", "Ta", "Ta", "Ta", "Ta", "Ta", "Ta", "Ta", "Ta", "Ta", "Ta", "K", "K", "K", "Ag", "Ag", "Ag", "K", "K", "K", "K", "Ag", "Ag", "Ag"], "cell": [[5.521, 0.0, 0.0], [0.0, 5.521, 0.0], [0.0, 0.096385, 47.43915]], "positions": [[1.212787, 1.629158, 47.148264], [1.162077, 1.632699, 7.508293], [1.150852, 1.676676, 15.341044], [3.922577, 1.197898, 8.111358], [3.90874, 1.221748, 15.925317], [1.532006, 4.376544, 47.328094], [1.598423, 4.393199, 7.508293], [1.603726, 4.435851, 15.313592], [4.358923, 3.958398, 8.111358], [4.373669, 3.976588, 15.902145], [0.371031, 0.063784, 1.945375], [0.427172, 0.043811, 9.762281], [0.388374, 0.051542, 17.565703], [2.454873, 2.685762, 1.961928], [2.333328, 2.804311, 9.762281], [2.365468, 2.899399, 17.564953], [1.611875, 1.16822, 4.208717], [1.598423, 1.215423, 12.01627], [1.587346, 1.272475, 19.682515], [4.389172, 1.649099, 3.640577], [4.358923, 1.650224, 11.413205], [4.366202, 1.701096, 19.314689], [1.13679, 3.923888, 4.137808], [1.162077, 3.975923, 12.01627], [1.14908, 4.003953, 19.816891], [3.902785, 4.401104, 3.58466], [3.922577, 4.410724, 11.413205], [3.902552, 4.476948, 19.319046], [5.100721, 0.006231, 5.85573], [5.093828, 0.061335, 13.667194], [3.179699, 2.809389, 5.856849], [3.187672, 2.821835, 13.667194], [3.008242, 2.862473, 21.491103], [0.00553, -0.002566, -0.018684], [0.0, 0.035049, 7.809825], [-0.004077, 0.066401, 15.616552], [2.7605, 2.795549, 7.809825], [2.761251, 2.833212, 15.616713], [-0.003229, 0.027934, 3.900208], [0.0, 0.052573, 11.714738], [0.012752, 0.089264, 19.518715], [2.761992, 2.780176, 3.907806], [2.7605, 2.813073, 11.714738], [2.750798, 2.853898, 19.518869], [2.764402, 0.043439, 1.91589], [2.757828, 0.043811, 9.762281], [2.755758, 0.078966, 17.579884], [0.011686, 2.792723, 1.915894], [0.002672, 2.804311, 9.762281], [-0.001912, 2.831424, 17.587502], [2.765092, 0.022278, 5.857706], [2.763172, 0.061335, 13.667194], [5.525179, 2.790151, 5.851483], [5.518328, 2.821835, 13.667194], [5.511202, 2.821653, 21.538477], [1.303574, 1.559813, 23.353119], [1.255372, 1.601511, 31.281904], [1.256751, 1.598895, 39.269662], [4.045469, 1.372845, 23.575374], [4.012384, 1.348272, 31.462468], [4.01571, 1.346459, 39.456814], [3.982981, 1.205648, 0.105389], [1.47282, 4.318863, 23.437805], [1.508616, 4.365498, 31.462439], [1.511262, 4.364323, 39.445467], [4.236458, 4.14486, 23.646482], [4.265628, 4.112259, 31.643003], [4.267571, 4.110284, 39.630412], [4.296691, 3.98524, 0.180802], [0.108654, 0.199722, 25.47958], [0.090303, 0.242603, 33.459541], [0.103477, 0.227894, 41.451916], [2.609357, 2.795816, 25.479323], [2.614279, 2.766491, 33.459541], [2.608881, 2.768857, 41.445189], [1.258671, 1.598288, 27.644291], [1.255372, 1.601511, 35.637177], [1.279242, 1.580066, 43.616766], [4.016567, 1.34715, 27.456908], [4.012384, 1.348272, 35.456613], [4.029049, 1.349227, 43.413768], [1.512487, 4.363267, 27.492728], [1.508616, 4.365498, 35.456642], [1.507956, 4.346418, 43.465759], [4.268816, 4.108424, 27.302263], [4.265628, 4.112259, 35.276078], [4.265907, 4.112502, 43.246872], [5.369153, 5.63425, 21.497573], [5.429016, 5.476915, 29.468299], [5.430697, 5.471167, 37.453715], [5.387017, 5.470133, 45.436264], [2.910876, 2.940791, 29.468232], [2.906721, 2.947279, 37.453715], [2.963253, 2.912945, 45.441436], [0.004196, 0.088465, 23.485809], [0.0, 0.096385, 31.462454], [0.002365, 0.092897, 39.451062], [2.770813, 2.835934, 23.491144], [2.7605, 2.856885, 31.462454], [2.761521, 2.854777, 39.451936], [2.743607, 2.766361, -0.009004], [0.000983, 0.09235, 27.472035], [0.0, 0.096385, 35.456628], [0.004187, 0.093828, 43.444657], [2.760539, 2.857478, 27.475382], [2.7605, 2.856885, 35.456628], [2.770499, 2.852954, 43.443147], [2.775718, 0.067148, 25.47843], [2.782847, 0.074012, 33.459541], [2.784091, 5.589604, 41.448694], [0.014123, 2.837863, 25.480746], [0.015881, 2.841168, 33.459541], [0.020962, 2.835735, 41.444339], [2.764178, 0.060245, 21.543101], [2.741103, 0.119346, 29.468387], [2.738153, 0.118758, 37.453715], [2.748637, 0.125759, 45.424896], [5.507539, 2.870749, 29.468198], [5.505119, 2.872602, 37.453715], [5.502116, 2.871931, 45.406014]]}}, "run_times": ["r²SCAN relaxation of a strained layer in the DFT code, 4 runs (20 atoms): 26 to 48 s each on 16 vCPUs (AMD EPYC, Intel Xeon).", "r²SCAN bands and permittivity of a strained layer in the DFT code, 2 runs (20 atoms): 69 to 71 s each on 16 vCPUs (AMD EPYC).", "r²SCAN, HSE06, dielectric-dependent hybrid and spin–orbit levels of a strained layer in the DFT code, 2 runs (20 atoms): 135 to 173 s each on 16 vCPUs (AMD EPYC, Intel Xeon).", "r²SCAN relaxation of the superlattice (120 atoms): 585 s on 16 vCPUs (Intel Xeon)."]}